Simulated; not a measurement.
{"series": "GaN with n Er on cation sites, in a cell of 48 formula units, stress-free", "what_changes": "the number n", "about": "These values are gathered from the members' own records, and the series may have further members that aren't given here. A pair of members is compared in the methods that have both. The methods disagree on it if two put it in opposite orders, each by more than any stated margin, and it's otherwise too close to tell if one is within that margin. Signs are counted likewise. A percentage is null where the mean size is within the margin. Agreement between methods doesn't show that they're right.", "quantities": [{"quantity": "the rock salt phase's energy over the wurtzite phase's, in meV per formula unit", "methods_and_checks": ["DFT, from structures that the learned potential PET-MAD proposed. Each semilocal functional has its own relaxations, and any other method is a single point on those of r²SCAN+rVV10. Rock salt's cations are always quasi-random. The nearest checks against measurements follow, for r²SCAN+rVV10. The dopant's share past which rock salt is lower than wurtzite, against where it first appears in films: 33% off on 4 values (mark 25%). This missed our marks. It's 49% against 35 to 40% in AlScN, 37% against 58% in ZnMgO, and 19% against 30% in AlCrN."], "members": [{"member": "n = 0 (Ga48N48)", "r²SCAN+rVV10": 891.3, "r²SCAN": 947.1, "PBEsol": 860.5, "LDA": 880.6, "HSE06": 955.1, "RPA@r²SCAN": 882.7}, {"member": "n = 2 (Ga46Er2N48)", "r²SCAN+rVV10": 820.9, "r²SCAN": 876.6, "PBEsol": 786.0, "LDA": 803.3, "HSE06": 886.5}, {"member": "n = 4 (Ga44Er4N48)", "r²SCAN+rVV10": 750.0, "r²SCAN": 805.6, "PBEsol": 713.4, "LDA": 727.5, "HSE06": 817.1}, {"member": "n = 8 (Ga40Er8N48)", "r²SCAN+rVV10": 636.0, "r²SCAN": 677.2, "PBEsol": 598.7, "LDA": 610.0, "HSE06": 692.2}, {"member": "n = 12 (Ga36Er12N48)", "r²SCAN+rVV10": 526.5, "r²SCAN": 570.2, "PBEsol": 494.4, "LDA": 500.4, "HSE06": 587.0}, {"member": "n = 16 (Ga32Er16N48)", "note": "Its own record lists a doubt. In r²SCAN, the rock salt phase distorted past our own limit of 0.40 Å rms.", "r²SCAN+rVV10": 415.5, "PBEsol": 386.8, "LDA": 388.6, "HSE06": 472.7}, {"member": "n = 20 (Ga28Er20N48)", "r²SCAN+rVV10": 300.7, "r²SCAN": 344.4, "PBEsol": 283.5, "LDA": 280.4, "HSE06": 358.8}, {"member": "n = 24 (Ga24Er24N48)", "r²SCAN+rVV10": 229.9, "r²SCAN": 271.0, "PBEsol": 217.4, "LDA": 211.7, "HSE06": 287.6}], "agreement": {"margin": 2.0, "all methods": {"on_each_member's_sign": {"agree": 8, "disagree": 0}, "on_each_pair's_order": {"agree": 28, "disagree": 0}}, "PBEsol against r²SCAN+rVV10": {"on_each_member's_sign": {"agree": 8, "disagree": 0}, "on_each_pair's_order": {"agree": 28, "disagree": 0}, "mean_difference": -28.8, "mean_absolute_difference_as_percent_of_the_mean_size": 5.0, "mean_absolute_difference_in_changes_between_members_as_percent_of_their_mean_size": 3.5}, "LDA against r²SCAN+rVV10": {"on_each_member's_sign": {"agree": 8, "disagree": 0}, "on_each_pair's_order": {"agree": 28, "disagree": 0}, "mean_difference": -21.0, "mean_absolute_difference_as_percent_of_the_mean_size": 3.7, "mean_absolute_difference_in_changes_between_members_as_percent_of_their_mean_size": 2.2}, "HSE06 against r²SCAN+rVV10": {"on_each_member's_sign": {"agree": 8, "disagree": 0}, "on_each_pair's_order": {"agree": 28, "disagree": 0}, "mean_difference": 60.8, "mean_absolute_difference_as_percent_of_the_mean_size": 10.6, "mean_absolute_difference_in_changes_between_members_as_percent_of_their_mean_size": 1.7}, "r²SCAN against r²SCAN+rVV10": {"on_each_member's_sign": {"agree": 7, "disagree": 0}, "on_each_pair's_order": {"agree": 21, "disagree": 0}, "mean_difference": 48.1, "mean_absolute_difference_as_percent_of_the_mean_size": 8.1, "mean_absolute_difference_in_changes_between_members_as_percent_of_their_mean_size": 2.6}}}, {"quantity": "the wurtzite phase's gap, in eV", "methods_and_checks": ["DFT, from structures that the learned potential PET-MAD proposed. Each semilocal functional has its own relaxations, and any other method is a single point on those of r²SCAN+rVV10. The gap counts a defect's level. The nearest checks against measurements follow. The HSE06 gap, against AlScN, AlBN, AlYN and ZnMgO films: 12% off on 13 values (mark 10%); the changes are 39% off; 7 of 8 go the right way. This missed our marks."], "members": [{"member": "n = 0 (Ga48N48)", "r²SCAN+rVV10": 2.37, "r²SCAN": 2.36, "PBEsol": 1.89, "LDA": 2.13, "HSE06": 3.26, "G₀W₀@r²SCAN": 3.6}, {"member": "n = 2 (Ga46Er2N48)", "r²SCAN+rVV10": 2.39, "r²SCAN": 2.38, "PBEsol": 1.92, "LDA": 2.15, "HSE06": 3.27}, {"member": "n = 4 (Ga44Er4N48)", "r²SCAN+rVV10": 2.37, "r²SCAN": 2.36, "PBEsol": 1.91, "LDA": 2.14, "HSE06": 3.23}, {"member": "n = 8 (Ga40Er8N48)", "r²SCAN+rVV10": 2.36, "r²SCAN": 2.35, "PBEsol": 1.91, "LDA": 2.13, "HSE06": 3.19}, {"member": "n = 12 (Ga36Er12N48)", "r²SCAN+rVV10": 2.31, "r²SCAN": 2.31, "PBEsol": 1.86, "LDA": 2.06, "HSE06": 3.14}, {"member": "n = 16 (Ga32Er16N48)", "r²SCAN+rVV10": 2.31, "r²SCAN": 2.32, "PBEsol": 1.88, "LDA": 2.06, "HSE06": 3.1}, {"member": "n = 20 (Ga28Er20N48)", "r²SCAN+rVV10": 2.2, "r²SCAN": 2.22, "PBEsol": 1.78, "LDA": 1.94, "HSE06": 2.99}, {"member": "n = 24 (Ga24Er24N48)", "r²SCAN+rVV10": 2.22, "r²SCAN": 2.24, "PBEsol": 1.82, "LDA": 1.96, "HSE06": 2.97}], "agreement": {"margin": 0.03, "all methods": {"on_each_member's_sign": {"agree": 8, "disagree": 0}, "on_each_pair's_order": {"agree": 16, "disagree": 0, "too_close_to_tell": 12}}, "r²SCAN against r²SCAN+rVV10": {"on_each_member's_sign": {"agree": 8, "disagree": 0}, "on_each_pair's_order": {"agree": 19, "disagree": 0, "too_close_to_tell": 9}, "mean_difference": 0.00125, "mean_absolute_difference_as_percent_of_the_mean_size": 0.5, "mean_absolute_difference_in_changes_between_members_as_percent_of_their_mean_size": 18.6}, "PBEsol against r²SCAN+rVV10": {"on_each_member's_sign": {"agree": 8, "disagree": 0}, "on_each_pair's_order": {"agree": 16, "disagree": 0, "too_close_to_tell": 12}, "mean_difference": -0.445, "mean_absolute_difference_as_percent_of_the_mean_size": 19.2, "mean_absolute_difference_in_changes_between_members_as_percent_of_their_mean_size": 39.0}, "LDA against r²SCAN+rVV10": {"on_each_member's_sign": {"agree": 8, "disagree": 0}, "on_each_pair's_order": {"agree": 20, "disagree": 0, "too_close_to_tell": 8}, "mean_difference": -0.245, "mean_absolute_difference_as_percent_of_the_mean_size": 10.6, "mean_absolute_difference_in_changes_between_members_as_percent_of_their_mean_size": 17.3}, "HSE06 against r²SCAN+rVV10": {"on_each_member's_sign": {"agree": 8, "disagree": 0}, "on_each_pair's_order": {"agree": 20, "disagree": 0, "too_close_to_tell": 8}, "mean_difference": 0.827, "mean_absolute_difference_as_percent_of_the_mean_size": 35.7, "mean_absolute_difference_in_changes_between_members_as_percent_of_their_mean_size": 71.0}}}, {"quantity": "the barrier to uniform reversal by the layered hexagonal structure, in meV per formula unit", "methods_and_checks": ["DFT, from structures that the learned potential PET-MAD proposed. Each semilocal functional has its own relaxations, and any other method is a single point on those of r²SCAN+rVV10. A barrier is its top over the starting state, so it leaves out the larger climb from any lower structure on the way. Barriers have no measured values. The nearest checks against measurements follow, for r²SCAN+rVV10. The steepest slope of a uniform reversal's energy against its polarisation, in stress-free cells, against alloy films' coercive fields: 4.0 times as large on 9 values (mark 50%). This missed our marks. In clamped AlScN it's 6 times. Films switch by nuclei and moving walls. That slope's relative changes, against those of coercive fields: the changes are 39% off; 12 of 14 go the right way. This met our marks."], "members": [{"member": "n = 0 (Ga48N48)", "r²SCAN+rVV10": 490.2, "r²SCAN": 495.4, "PBEsol": 468.1, "LDA": 487.0, "HSE06": 489.7, "RPA@r²SCAN": 488.3}, {"member": "n = 2 (Ga46Er2N48)", "r²SCAN+rVV10": 455.2, "r²SCAN": 461.3, "PBEsol": 432.2, "LDA": 448.9, "HSE06": 456.5}, {"member": "n = 4 (Ga44Er4N48)", "r²SCAN+rVV10": 417.1, "r²SCAN": 423.7, "PBEsol": 393.6, "LDA": 408.4, "HSE06": 419.8}, {"member": "n = 8 (Ga40Er8N48)", "r²SCAN+rVV10": 358.7, "r²SCAN": 365.8, "PBEsol": 333.5, "LDA": 345.0, "HSE06": 363.4}, {"member": "n = 12 (Ga36Er12N48)", "r²SCAN+rVV10": 309.4, "r²SCAN": 317.0, "PBEsol": 284.2, "LDA": 293.1, "HSE06": 315.9}, {"member": "n = 16 (Ga32Er16N48)", "r²SCAN+rVV10": 250.2, "r²SCAN": 258.0, "PBEsol": 227.2, "LDA": 233.4, "HSE06": 257.3}, {"member": "n = 20 (Ga28Er20N48)", "r²SCAN+rVV10": 184.4, "r²SCAN": 191.6, "PBEsol": 166.3, "LDA": 170.6, "HSE06": 190.6}, {"member": "n = 24 (Ga24Er24N48)", "r²SCAN+rVV10": 140.8, "r²SCAN": 148.8, "PBEsol": 124.8, "LDA": 126.5, "HSE06": 149.1}], "agreement": {"margin": 2.0, "all methods": {"on_each_member's_sign": {"agree": 8, "disagree": 0}, "on_each_pair's_order": {"agree": 28, "disagree": 0}}, "r²SCAN against r²SCAN+rVV10": {"on_each_member's_sign": {"agree": 8, "disagree": 0}, "on_each_pair's_order": {"agree": 28, "disagree": 0}, "mean_difference": 6.95, "mean_absolute_difference_as_percent_of_the_mean_size": 2.1, "mean_absolute_difference_in_changes_between_members_as_percent_of_their_mean_size": 0.7}, "PBEsol against r²SCAN+rVV10": {"on_each_member's_sign": {"agree": 8, "disagree": 0}, "on_each_pair's_order": {"agree": 28, "disagree": 0}, "mean_difference": -22.0, "mean_absolute_difference_as_percent_of_the_mean_size": 6.8, "mean_absolute_difference_in_changes_between_members_as_percent_of_their_mean_size": 2.4}, "LDA against r²SCAN+rVV10": {"on_each_member's_sign": {"agree": 8, "disagree": 0}, "on_each_pair's_order": {"agree": 28, "disagree": 0}, "mean_difference": -11.6, "mean_absolute_difference_as_percent_of_the_mean_size": 3.6, "mean_absolute_difference_in_changes_between_members_as_percent_of_their_mean_size": 3.7}, "HSE06 against r²SCAN+rVV10": {"on_each_member's_sign": {"agree": 8, "disagree": 0}, "on_each_pair's_order": {"agree": 28, "disagree": 0}, "mean_difference": 4.54, "mean_absolute_difference_as_percent_of_the_mean_size": 1.4, "mean_absolute_difference_in_changes_between_members_as_percent_of_their_mean_size": 2.4}}}, {"quantity": "the barrier on the lowest free path found, in meV per formula unit", "methods_and_checks": ["DFT, from structures that the learned potential PET-MAD proposed. Each semilocal functional has its own relaxations, and any other method is a single point on those of r²SCAN+rVV10. A barrier is its top over the starting state, so it leaves out the larger climb from any lower structure on the way. On a free path the rows of atoms needn't reverse in step, so its barrier depends on the cell's size. The main method is r²SCAN+rVV10. The other methods have only the saddle that is highest in the main one. Barriers have no measured values. The nearest checks against measurements follow, for r²SCAN+rVV10. The steepest slope of a uniform reversal's energy against its polarisation, in stress-free cells, against alloy films' coercive fields: 4.0 times as large on 9 values (mark 50%). This missed our marks. In clamped AlScN it's 6 times. Films switch by nuclei and moving walls. That slope's relative changes, against those of coercive fields: the changes are 39% off; 12 of 14 go the right way. This met our marks."], "members": [{"member": "n = 0 (Ga48N48)", "r²SCAN+rVV10": 126.2, "r²SCAN": 120.0, "PBEsol": 118.5, "LDA": 126.6, "HSE06": 116.4}, {"member": "n = 2 (Ga46Er2N48)", "r²SCAN+rVV10": 113.3, "r²SCAN": 106.5, "PBEsol": 106.1, "LDA": 114.2, "HSE06": 102.6}, {"member": "n = 4 (Ga44Er4N48)", "r²SCAN+rVV10": 104.1, "r²SCAN": 97.8, "PBEsol": 97.6, "LDA": 105.0, "HSE06": 94.0}, {"member": "n = 8 (Ga40Er8N48)", "r²SCAN+rVV10": 95.3, "r²SCAN": 90.3, "PBEsol": 89.7, "LDA": 95.8, "HSE06": 86.8}, {"member": "n = 12 (Ga36Er12N48)", "r²SCAN+rVV10": 95.8, "r²SCAN": 91.2, "PBEsol": 89.2, "LDA": 94.7, "HSE06": 88.1}, {"member": "n = 16 (Ga32Er16N48)", "r²SCAN+rVV10": 64.5, "r²SCAN": 58.6, "PBEsol": 60.8, "LDA": 66.9, "HSE06": 53.2}, {"member": "n = 20 (Ga28Er20N48)", "r²SCAN+rVV10": 55.7, "r²SCAN": 52.2, "PBEsol": 51.0, "LDA": 54.8, "HSE06": 49.0}, {"member": "n = 24 (Ga24Er24N48)", "note": "Its own record lists a doubt. The free path's top lies at 1.02 eV a cell in PET-MAD and 2.33 in r²SCAN+rVV10, where an atom has moved 0.18 Å from the path. So the search is a poor guide here, and it wasn't tested that this saddle still joins the two states.", "r²SCAN": 47.1, "PBEsol": 45.8, "LDA": 48.2, "HSE06": 44.7}]}, {"quantity": "the polarisation that reverses by the layered hexagonal structure, in μC/cm²", "methods_and_checks": ["DFT, from structures that the learned potential PET-MAD proposed. Each semilocal functional has its own relaxations, and any other method is a single point on those of r²SCAN+rVV10. The nearest checks against measurements follow, for r²SCAN+rVV10. The polarisation, against the remanent one of AlScN, AlBN, AlYN, AlGdN, GaScN and ZnMgO films: 7% off on 15 values (mark 10%); the changes are 37% off; 6 of 6 go the right way. This met our marks."], "members": [{"member": "n = 0 (Ga48N48)", "r²SCAN+rVV10": 134.2, "r²SCAN": 133.5, "PBEsol": 133.7, "LDA": 136.6}, {"member": "n = 2 (Ga46Er2N48)", "r²SCAN+rVV10": 131.4, "r²SCAN": 130.8, "PBEsol": 131.1, "LDA": 133.8}, {"member": "n = 4 (Ga44Er4N48)", "r²SCAN+rVV10": 127.8, "r²SCAN": 127.3, "PBEsol": 127.6, "LDA": 130.2}, {"member": "n = 8 (Ga40Er8N48)", "r²SCAN+rVV10": 121.6, "r²SCAN": 121.2, "PBEsol": 121.5, "LDA": 123.9}, {"member": "n = 12 (Ga36Er12N48)", "r²SCAN+rVV10": 114.8, "r²SCAN": 114.6, "PBEsol": 114.9, "LDA": 117.1}, {"member": "n = 16 (Ga32Er16N48)", "r²SCAN+rVV10": 108.4, "r²SCAN": 108.4, "PBEsol": 108.6, "LDA": 110.4}, {"member": "n = 20 (Ga28Er20N48)", "r²SCAN+rVV10": 102.5, "r²SCAN": 102.9, "PBEsol": 102.9, "LDA": 104.5}, {"member": "n = 24 (Ga24Er24N48)", "r²SCAN+rVV10": 89.1, "r²SCAN": 90.2, "PBEsol": 90.2, "LDA": 91.0}], "agreement": {"margin": 0.3, "all methods": {"on_each_member's_sign": {"agree": 8, "disagree": 0}, "on_each_pair's_order": {"agree": 28, "disagree": 0}}, "r²SCAN against r²SCAN+rVV10": {"on_each_member's_sign": {"agree": 8, "disagree": 0}, "on_each_pair's_order": {"agree": 28, "disagree": 0}, "mean_difference": -0.112, "mean_absolute_difference_as_percent_of_the_mean_size": 0.4, "mean_absolute_difference_in_changes_between_members_as_percent_of_their_mean_size": 3.7}, "PBEsol against r²SCAN+rVV10": {"on_each_member's_sign": {"agree": 8, "disagree": 0}, "on_each_pair's_order": {"agree": 28, "disagree": 0}, "mean_difference": 0.0875, "mean_absolute_difference_as_percent_of_the_mean_size": 0.3, "mean_absolute_difference_in_changes_between_members_as_percent_of_their_mean_size": 3.1}, "LDA against r²SCAN+rVV10": {"on_each_member's_sign": {"agree": 8, "disagree": 0}, "on_each_pair's_order": {"agree": 28, "disagree": 0}, "mean_difference": 2.21, "mean_absolute_difference_as_percent_of_the_mean_size": 1.9, "mean_absolute_difference_in_changes_between_members_as_percent_of_their_mean_size": 1.3}}}]}